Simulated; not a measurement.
{"formula": "Sr2PdCuAl4", "space_group": "Amm2", "property": "orbital make-up of the electronic states", "method": {"name": "r²SCAN, with Löwdin's projections of the states", "program": "our DFT code", "known_error": "In our tests on 61 crystals, our DFT code and VASP agreed within 0.05 eV on a centre and 1 point on a share nine times in ten, but another choice of orbitals often changes a share by 10 to 60% of itself, and typically moves a centre by 0.1 eV, or by 0.3 for an early metal's d and 0.7 for a metal's p."}, "notes": ["Our DFT code projects the states on free atoms' orbitals, made orthogonal by Löwdin's method, and our own script averages over energy, so counts and shares are approximate.", "A shell's centre is the mean energy of the middle 80% of its filled states, over all its element's atoms, and its marks are the means around their 10% and 90% points. Its count includes its share of the bonds, so a formally empty shell has one too.", "Energies are from the Fermi level, and states are counted down to −12 eV, or −17 for Al 3p. A shell may have gaps between its marks, so its centre is a mean and needn't be a level. Weight in a distant band can pull a mark far out, and the centre too.", "Densities of states are of both spins, and are converged to about 5%, except beside narrow peaks and in dips. Those at the Fermi level are averaged over about 0.1 eV, so beside a steep edge they take in its tail.", "The rest of the states lies in shells that aren't named, such as most elements' outer s, or in no orbital, as between the atoms. Most metals' empty p shells aren't projected on, so their neighbours' counts and shares take in part of that weight.", "The empty d shell of Sr is projected on for the shares, and not for the counts.", "The d shell of Sr is wide enough to take in part of the neighbours' states, so its weight at the Fermi level can be too high."], "structure": {"cell": {"a": 7.319, "b": 4.186, "c": 11.525}, "sites": [["Sr", "2a", 0, 0, 0], ["Sr", "2b", 0.5, 0, 0.0908], ["Pd", "2a", 0, 0, 0.2706], ["Cu", "2b", 0.5, 0, 0.8182], ["Al", "4c", 0.1915, 0, 0.7272], ["Al", "4c", 0.3162, 0, 0.3654]], "relaxed_in": "r²SCAN", "starting_structure": "a calculated one from the Open Quantum Materials Database"}, "values": {"filled_shells": {"Pd 4d": {"electrons_per_atom": 9.4, "centre_eV": -3.95, "lower_mark_eV": -5.2, "upper_mark_eV": -2.6}, "Cu 3d": {"electrons_per_atom": 9.7, "centre_eV": -3.71, "lower_mark_eV": -4.4, "upper_mark_eV": -3.0}, "Al 3p": {"electrons_per_atom": 2.6, "centre_eV": -2.6, "lower_mark_eV": -6.2, "upper_mark_eV": -0.5}}, "states_at_the_fermi_level_per_eV_per_atom": 0.44, "mean_states_per_eV_per_atom_in_ranges_from_the_fermi_level": {"−1.5 to 0 eV": 0.47, "−0.3 to 0 eV": 0.42, "0 to 0.3 eV": 0.42, "0 to 1.5 eV": 0.35}, "shares_at_the_fermi_level_percent": {"Al 3p": 50, "Sr 4d": 29, "Pd 4d": 4, "Cu 3d": 2, "the rest": 15}, "states_at_the_fermi_level_per_eV_per_atom_of_its_element": {"Sr 4d": 0.51, "Pd 4d": 0.15, "Cu 3d": 0.083, "Al 3p": 0.44}}, "ground_state": {"method": "r²SCAN", "program": "our DFT code", "energy_above_hull_meV_per_atom": 1, "magnetic_order": "none"}, "notes_on_the_results": {"notes": ["Within 1.5 eV of the Fermi level the density of states, per eV and atom and averaged over about 0.1 eV, is highest (0.64) at −1.15 eV. It stays above half of that from −2.63 to +0.58 eV, which reaches beyond those 1.5 eV. Within 1.5 eV of the Fermi level it is lowest (0.25) at +0.90 eV."]}, "run_times": {"this_property": ["Our DFT code, r²SCAN single point with density of states, 2 runs (8 atoms, 405 k-points, 2,601-point k-mesh for the density of states): 29 to 36 s each on 16 vCPUs (AMD EPYC).", "Of these, the runs added for the analysis of the shells (methods run: r²SCAN) used 7.7 vCPU-minutes.", "Of these, the runs added for the analysis of the Fermi level (methods run: r²SCAN) used 9.6 vCPU-minutes.", "A calculation may also rest on runs that weren't added for it."]}}